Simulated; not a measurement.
{"material": "NbNiTe5", "space_group": "Cmcm (63)", "method": "Plane-wave PAW DFT in our DFT code, on a perfect, fully ordered crystal, which may really be disordered, or stable only at another pressure or temperature. The main method, r²SCAN, relaxed it at 0 K within its space group, and searched its primitive cell for a lower electronic or magnetic state. Its Fermi surface is in r²SCAN, PBEsol, LAK (the meta-GGA of Lebeda, Aschebrock and Kümmel), HSE06 and r²SCAN with spin–orbit coupling, all from that structure and any moments, with no further search. Spin–orbit coupling is left out unless it's named. The interpolated bands were cut into sheets at a row of energies, for a thermal mean at 295 K, and Chambers's formula was summed over the electrons' semiclassical orbits on them, without magnetic breakdown. Except in any section on phonons, the scattering isn't calculated. Every state is assumed to have either the same mean free path λ or the same relaxation time, whose size then cancels from the weak-field Hall coefficient. The Hall tensors for assumed scattering in r²SCAN, PBEsol, LAK, HSE06 and r²SCAN with spin–orbit coupling, at 295 and 0 K, and any bands' parts of them, come instead from further runs, in which our own code summed the weak-field limit of Chambers's formula over the sheets' triangles, with no orbits. Those sheets were cut at the usual accuracy.", "definitions": "The Hall tensor R is that of E = (R B) × J, and is negative for electrons. Its mean is a third of its trace. The Hall density is 1/|eR|, from that mean, and counts the carriers only for a single round pocket. ρλ is the resistivity times an equal path, and its mean is that of the mean conductivity. The Hall mobility is the size of the mean R over the mean resistivity, so in an anisotropic metal it mixes directions. It's left out where the anisotropy is extreme, or puts it above the mobility for every choice of axes. The ballistic conductance is per area of the named plane. x lies along a, y in the plane of a and b, and z at right angles to both.", "tests": "Our tests, as shares of a Hall tensor's largest component (or of 0.5e-10 m³/C, if that is more), for assumed scattering: in the main method, finer meshes and sheets moved about 4,000 metals' tensors at 0 K by a median 0.3%, about one in 100 by over 10%, and the worst by 56%. Our own sum over the triangles stands in for the orbits where the usual sheets failed, where ρλ differs over tenfold between directions, or where the tensors at 0 and 295 K lie very far apart. In PBEsol, VASP with BoltzTraP2 repeated 131 cells of up to 8 atoms within a median 2.5% for equal paths and 5% for equal times, though a tenth were over about 20% off, and the worst 73%. The finer settings moved the mean transverse magnetoresistance at 100 T nm by a median 0.3% of itself and up to 20%, where it's over 0.001%. HSE06's k-mesh is twice as coarse as the others', and neither it nor the phonons' meshes were tested.", "lab_check": "Our Hall coefficients missed their lab check, which was fixed beforehand for equal paths. In 15 nonmagnetic compounds at room temperature, two of them silicides and none an aluminide, the main method's differed from the measured ones by a median 59%, with one sign wrong, and 5 of 14 elements' signs were wrong too. For equal times the compounds' differed by 57%, with no sign wrong. With the phonons' own scattering they differed by 39%, with no sign wrong, in the 14 that gave a value. Most of the measurements are of films or were read off figures, and three doubtful ones were left out. Other studies of three of our worst misses, which we looked for only afterwards, differ from those used by up to tenfold and lie nearer to ours, so these figures may overstate our errors up to twofold.", "doubts": ["Dispersion may matter to its structure, and was left out, so any weakly bound layers or chains may lie too far apart.", "Some of these results are doubtful; see the notes after them."], "with_the_phonons'_scattering": "Its phonons weren't calculated, so its stability is unchecked too.", "Hall_coefficient_at_295_K_for_assumed_scattering_1e-10_m3_C": {"r²SCAN": {"equal_mean_free_paths": {"field along a": -36.1, "field along b": 3.86, "field along c": 5.12, "mean": -9.05}, "equal_relaxation_times": {"field along a": -28.7, "field along b": 4.95, "field along c": -2.16, "mean": -8.64}}, "PBEsol": {"equal_mean_free_paths": {"field along a": -34.3, "field along b": 3.65, "field along c": 6.75, "mean": -7.96}, "equal_relaxation_times": {"field along a": -26.6, "field along b": 4.53, "field along c": -1.4, "mean": -7.82}}, "LAK": {"equal_mean_free_paths": {"field along a": -37.3, "field along b": 3.92, "field along c": 5.75, "mean": -9.22}, "equal_relaxation_times": {"field along a": -29.0, "field along b": 5.12, "field along c": -1.03, "mean": -8.3}}, "HSE06": {"equal_mean_free_paths": {"field along a": -36.4, "field along b": 4.03, "field along c": 3.64, "mean": -9.58}, "equal_relaxation_times": {"field along a": -30.3, "field along b": 4.59, "field along c": -3.62, "mean": -9.78}}, "r²SCAN with spin–orbit coupling": {"equal_mean_free_paths": {"field along a": -43.8, "field along b": 7.16, "field along c": 9.45, "mean": -9.07}, "equal_relaxation_times": {"field along a": -41.3, "field along b": 7.04, "field along c": -4.39, "mean": -12.9}}}, "its_mean_for_equal_paths": {"sign": "All 5 methods with a value have it negative, though they share that assumption.", "range_across_methods_1e-10_m3_C": 1.62, "as_percent_of_their_mean_size": 18.0}, "from_that_mean": {"r²SCAN": {"sign": "as of electrons", "Hall_density_1e22_per_cm3": 0.69, "Hall_density_per_atom": 0.192, "Hall_mobility_for_each_nm_of_path_cm2_V_s": 2.44}, "PBEsol": {"sign": "as of electrons", "Hall_density_1e22_per_cm3": 0.784, "Hall_density_per_atom": 0.218, "Hall_mobility_for_each_nm_of_path_cm2_V_s": 2.26}, "LAK": {"sign": "as of electrons", "Hall_density_1e22_per_cm3": 0.677, "Hall_density_per_atom": 0.189, "Hall_mobility_for_each_nm_of_path_cm2_V_s": 2.42}, "HSE06": {"sign": "as of electrons", "Hall_density_1e22_per_cm3": 0.651, "Hall_density_per_atom": 0.181, "Hall_mobility_for_each_nm_of_path_cm2_V_s": 2.49}, "r²SCAN with spin–orbit coupling": {"sign": "as of electrons", "Hall_density_1e22_per_cm3": 0.688, "Hall_density_per_atom": 0.192, "Hall_mobility_for_each_nm_of_path_cm2_V_s": 2.25}}, "by_band_in_r²SCAN_for_equal_paths": {"about": "The bands near the Fermi level, upwards in energy, but for those with next to no part. Two that a screw axis sticks together on a face of the zone count as one.", "bands": [{"percent_of_the_conductivity": 39.1, "part_of_the_mean_Hall_coefficient_1e-10_m3_C": -1.23}, {"percent_of_the_conductivity": 60.5, "part_of_the_mean_Hall_coefficient_1e-10_m3_C": -7.41}, {"percent_of_the_conductivity": 0.3, "part_of_the_mean_Hall_coefficient_1e-10_m3_C": -0.406}]}, "magnetoresistance": {"about": "The rise of the resistivity in a field, in % and to no finer than 0.001, for equal paths. It depends only on the field times the path. A mean is over fields and currents along x, y and z. These values have no lab check.", "transverse_mean": {"r²SCAN": {"100 T nm": 2.7, "1000 T nm": 68.0}, "PBEsol": {"100 T nm": 2.7, "1000 T nm": 69.0}, "LAK": {"100 T nm": 2.8, "1000 T nm": 68.0}, "HSE06": {"100 T nm": 2.9, "1000 T nm": 68.0}, "r²SCAN with spin–orbit coupling": {"100 T nm": 2.6, "1000 T nm": 88.0}}, "longitudinal_mean": {"r²SCAN": {"100 T nm": 0.86, "1000 T nm": 11.0}, "PBEsol": {"100 T nm": 0.75, "1000 T nm": 11.0}, "LAK": {"100 T nm": 0.94, "1000 T nm": 12.0}, "HSE06": {"100 T nm": 1.2, "1000 T nm": 13.0}, "r²SCAN with spin–orbit coupling": {"100 T nm": 0.77, "1000 T nm": 10.0}}, "in_r²SCAN_at_100_T_nm": {"field along x": {"current along x": 0.25, "current along y": 2.5, "current along z": 1.8}, "field along y": {"current along x": 2.0, "current along y": 1.9, "current along z": 6.3}, "field along z": {"current along x": 0.51, "current along y": 3.4, "current along z": 0.4}}}, "Fermi_surface": {"r²SCAN": {"rho_lambda_1e-16_ohm_m2": {"along a": 21.2, "along b": 218.0, "along c": 34.2, "mean": 37.1}, "mean_speed_1e5_m_s": 6.56, "ballistic_conductance_1e15_S_m2": {"(001)": 0.21, "(100)": 0.283, "(010)": 0.066, "(110)": 0.274, "(101)": 0.281, "(011)": 0.15, "(111)": 0.272}}, "PBEsol": {"rho_lambda_1e-16_ohm_m2": {"along a": 21.5, "along b": 160.0, "along c": 30.8, "mean": 35.2}, "mean_speed_1e5_m_s": 6.07, "ballistic_conductance_1e15_S_m2": {"(001)": 0.226, "(100)": 0.284, "(010)": 0.0792, "(110)": 0.275, "(101)": 0.284, "(011)": 0.165, "(111)": 0.275}}, "LAK": {"rho_lambda_1e-16_ohm_m2": {"along a": 21.2, "along b": 227.0, "along c": 36.9, "mean": 38.1}, "mean_speed_1e5_m_s": 6.68, "ballistic_conductance_1e15_S_m2": {"(001)": 0.199, "(100)": 0.283, "(010)": 0.0646, "(110)": 0.274, "(101)": 0.279, "(011)": 0.142, "(111)": 0.271}}, "HSE06": {"rho_lambda_1e-16_ohm_m2": {"along a": 21.0, "along b": 260.0, "along c": 37.5, "mean": 38.5}, "mean_speed_1e5_m_s": 7.79, "ballistic_conductance_1e15_S_m2": {"(001)": 0.194, "(100)": 0.281, "(010)": 0.0588, "(110)": 0.272, "(101)": 0.278, "(011)": 0.137, "(111)": 0.27}}, "r²SCAN with spin–orbit coupling": {"rho_lambda_1e-16_ohm_m2": {"along a": 21.5, "along b": 236.0, "along c": 42.5, "mean": 40.3}, "mean_speed_1e5_m_s": 5.66, "ballistic_conductance_1e15_S_m2": {"(001)": 0.167, "(100)": 0.272, "(010)": 0.0616, "(110)": 0.264, "(101)": 0.269, "(011)": 0.125, "(111)": 0.261}}}, "at_0_K": {"Hall_coefficient_1e-10_m3_C": {"r²SCAN": {"equal_mean_free_paths": {"field along a": -34.4, "field along b": 2.85, "field along c": 1.45, "mean": -10.0}, "equal_relaxation_times": {"field along a": -29.2, "field along b": 4.73, "field along c": -2.86, "mean": -9.11}}, "r²SCAN with spin–orbit coupling": {"equal_mean_free_paths": {"field along a": -46.4, "field along b": 5.96, "field along c": 7.51, "mean": -11.0}, "equal_relaxation_times": {"field along a": -42.4, "field along b": 7.35, "field along c": -4.16, "mean": -13.1}}}, "largest_change_of_a_component_with_finer_meshes_and_sheets_in_r²SCAN": {"equal_mean_free_paths": {"1e-10_m3_C": 0.064, "percent_of_the_largest_component": 0.2}, "equal_relaxation_times": {"1e-10_m3_C": 0.098, "percent_of_the_largest_component": 0.3}}}, "copper_calculated_likewise": {"Hall_coefficient_at_295_K_1e-10_m3_C": {"with_the_phonons'_scattering": {"r²SCAN": -0.399, "PBEsol": -0.389, "RPBE": -0.477}, "equal_mean_free_paths": {"r²SCAN": -0.357, "PBEsol": -0.358, "LAK": -0.35, "HSE06": -0.375}, "equal_relaxation_times": {"r²SCAN": -0.452, "PBEsol": -0.453, "LAK": -0.444, "HSE06": -0.472}}, "transverse_magnetoresistance_at_100_T_nm_percent": {"r²SCAN": 0.027, "PBEsol": 0.027, "LAK": 0.027, "HSE06": 0.028}}, "structure_in_r²SCAN": {"conventional_cell": {"lengths_A": [3.712, 13.8725, 15.1411], "angles_deg": [90.0, 90.0, 90.0]}, "primitive_vectors_A": [[1.856, -6.9363, 0.0], [1.856, 6.9363, 0.0], [0.0, 0.0, 15.1411]], "fractional_sites": [["Ni", 0.0, 0.0, 0.0], ["Ni", 0.0, 0.0, 0.5], ["Nb", 0.5085, 0.4915, 0.25], ["Nb", 0.4915, 0.5085, 0.75], ["Te", 0.1637, 0.8363, 0.25], ["Te", 0.8363, 0.1637, 0.75], ["Te", 0.9013, 0.0987, 0.1447], ["Te", 0.0987, 0.9013, 0.6447], ["Te", 0.9013, 0.0987, 0.3553], ["Te", 0.0987, 0.9013, 0.8553], ["Te", 0.5993, 0.4007, 0.0748], ["Te", 0.4007, 0.5993, 0.5748], ["Te", 0.5993, 0.4007, 0.4252], ["Te", 0.4007, 0.5993, 0.9252]]}, "notes_on_the_results": {"doubts": ["In HSE06 the program warned of a possible lower state, with a gap or unpaired spins, though true metals can get that warning too. None was searched for.", "For a field along at least one axis, the Hall coefficient's sign depends on the scattering.", "In r²SCAN its ρλ differs 10-fold between directions, so a polycrystal's Hall coefficient can lie far from this mean."]}, "run_times": ["r²SCAN relaxation of the crystal, with a search for lower electronic states, in our DFT code (14 atoms): 722 s on 32 vCPUs (Intel Xeon).", "r²SCAN Fermi sheets at 295 K, with their orbits in a magnetic field, in our DFT code (14 atoms): 326 s on 16 vCPUs (Intel Xeon).", "r²SCAN Fermi sheets at 0 K, with their orbits in a magnetic field, in our DFT code, 2 runs (14 atoms): 118 to 138 s each on 16 vCPUs (AMD EPYC, Intel Xeon).", "PBEsol Fermi sheets at 295 K, with their orbits in a magnetic field, in our DFT code (14 atoms): 239 s on 16 vCPUs (AMD EPYC).", "LAK Fermi sheets at 295 K, with their orbits in a magnetic field, in our DFT code (14 atoms): 217 s on 16 vCPUs (Intel Xeon).", "HSE06 Fermi sheets at 295 K, with their orbits in a magnetic field, in our DFT code (14 atoms): 366 s on 16 vCPUs (AMD EPYC).", "r²SCAN with spin–orbit coupling Fermi sheets at 295 K, with their orbits in a magnetic field, in our DFT code (14 atoms): 634 s on 16 vCPUs (Intel Xeon).", "r²SCAN with spin–orbit coupling Fermi sheets at 0 K, with their orbits in a magnetic field, in our DFT code (14 atoms): 533 s on 16 vCPUs (Intel Xeon).", "r²SCAN Fermi sheets at 295 K, for the sum over their triangles, in our DFT code (14 atoms): 341 s on 16 vCPUs (Intel Xeon).", "PBEsol Fermi sheets at 295 K, for the sum over their triangles, in our DFT code (14 atoms): 401 s on 16 vCPUs (Intel Xeon).", "LAK Fermi sheets at 295 K, for the sum over their triangles, in our DFT code (14 atoms): 212 s on 16 vCPUs (AMD EPYC).", "HSE06 Fermi sheets at 295 K, for the sum over their triangles, in our DFT code (14 atoms): 830 s on 16 vCPUs (AMD EPYC).", "r²SCAN with spin–orbit coupling Fermi sheets at 295 K, for the sum over their triangles, in our DFT code, in which at least one calculation stopped for want of memory (14 atoms): 368 s on 16 vCPUs (AMD EPYC).", "r²SCAN with spin–orbit coupling Fermi sheets at 295 K, for the sum over their triangles, in our DFT code (14 atoms): 1,336 s on 32 vCPUs (Intel Xeon).", "r²SCAN Fermi sheets at 0 K, for the sum over their triangles, in our DFT code (14 atoms): 101 s on 16 vCPUs (AMD EPYC)."]}